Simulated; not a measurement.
{"formula": "HgZnTe2", "space_group": "Cm", "property": "Seebeck coefficient against doping and temperature", "of": {"carriers": "electrons"}, "method": {"name": "Boltzmann equation at a constant relaxation time, on HSE06's bands with spin–orbit coupling, as our own script fitted them to its levels and r²SCAN's", "program": "The DFT code and BoltzTraP2 26.3.1", "known_error": "In our tests on 16 doped crystals with gaps under 1 eV in r²SCAN, it missed 66 measured coefficients by 20 μV/K in the median, and nine in ten by under 70."}, "notes": ["BoltzTraP2 interpolated the bands from 265 k-points that symmetry leaves distinct, and misses further points near the edges by about 1 meV.", "Each mass is that of one parabolic band with as many electrons and the same conductivity or Seebeck coefficient. Those are of the electrons alone, and count the undoped crystal's own among them.", "The values without an axis are for grains of all orientations side by side. In so low a symmetry the axes are the conductivity's principal ones, which are found anew at each doping and temperature.", "While one sign of carrier conducts, the coefficient depends on how the relaxation time changes with energy, and not on its length. The second set of values has scattering in proportion to the density of states, which in doped crystals missed measurements by more, nearly always falling short, and sometimes had the wrong sign.", "Doping only moves the Fermi level in the static crystal's bands, which is crude at 10²¹ per cm³. Phonon drag and polarons are left out, and whether the crystal can be so doped or so heated isn't calculated.", "The remaining notes are on the crystal's structure and ground state.", "The ground state's two gaps alone don't show whether spin–orbit coupling has inverted the bands.", "Without spin–orbit coupling, a narrow gap in r²SCAN+rVV10 of a compound of Sb, Te, Hg or Tl can be too wide as well as too narrow.", "With spin–orbit coupling a gap in r²SCAN+rVV10 is usually too narrow, unless the bands are inverted, so it needn't be nearer the real one than the gap without."], "caution": "Some of these results are doubtful; see the notes after them.", "values": {"net_doping_per_cm3": [1e+18, 1e+19, 1e+20, 1e+21], "seebeck_coefficient_microvolt_per_K": {"300 K": [-159, -49, null, null], "600 K": [-246, -96, null, null], "900 K": [-302, -139, null, null]}, "seebeck_coefficient_with_scattering_by_density_of_states_microvolt_per_K": {"300 K": [-108, -16, null, null], "600 K": [-182, -40, null, null], "900 K": [-232, -69, null, null]}, "seebeck_coefficient_by_axis_microvolt_per_K": {"best conducting": {"300 K": [-159, -49, null, null], "600 K": [-245, -96, null, null], "900 K": [-301, -139, null, null]}, "second": {"300 K": [-159, -49, null, null], "600 K": [-246, -97, null, null], "900 K": [-303, -140, null, null]}, "third": {"300 K": [-159, -49, null, null], "600 K": [-246, -96, null, null], "900 K": [-302, -139, null, null]}}, "conductivity_over_relaxation_time_1e18_per_ohm_m_s": {"300 K": [0.38, 2.8, null, null], "600 K": [0.33, 2.7, null, null], "900 K": [0.3, 2.5, null, null]}, "conductivity_over_relaxation_time_by_axis_1e18_per_ohm_m_s": {"best conducting": {"300 K": [0.39, 2.9, null, null], "600 K": [0.34, 2.7, null, null], "900 K": [0.3, 2.5, null, null]}, "second": {"300 K": [0.38, 2.9, null, null], "600 K": [0.34, 2.7, null, null], "900 K": [0.3, 2.5, null, null]}, "third": {"300 K": [0.36, 2.7, null, null], "600 K": [0.32, 2.6, null, null], "900 K": [0.29, 2.4, null, null]}}, "undoped_seebeck_coefficient_microvolt_per_K": {"600 K": -441, "900 K": -291}, "undoped_seebeck_coefficient_with_scattering_by_density_of_states_microvolt_per_K": {"600 K": -613, "900 K": -406}, "undoped_seebeck_coefficient_by_axis_microvolt_per_K": {"best conducting": {"600 K": -376, "900 K": -256}, "second": {"600 K": -476, "900 K": -312}, "third": {"600 K": -479, "900 K": -308}}, "undoped_conductivity_over_relaxation_time_1e18_per_ohm_m_s": {"600 K": 0.0021, "900 K": 0.041}, "undoped_conductivity_over_relaxation_time_by_axis_1e18_per_ohm_m_s": {"best conducting": {"600 K": 0.0022, "900 K": 0.043}, "second": {"600 K": 0.002, "900 K": 0.04}, "third": {"600 K": 0.0019, "900 K": 0.038}}, "undoped_carriers_of_each_sign_per_cm3": {"600 K": 5100000000000000.0, "900 K": 1.1e+17}, "fermi_level_above_the_conduction_band_bottom_eV": {"300 K": [0.04, 0.21, null, null], "600 K": [0.0, 0.19, null, null], "900 K": [-0.07, 0.17, null, null]}, "conductivity_mass_in_electron_masses": {"300 K": [0.075, 0.099, null, null], "600 K": [0.085, 0.1, null, null], "900 K": [0.096, 0.11, null, null]}, "seebeck_mass_in_electron_masses": {"300 K": [0.066, 0.077, null, null], "600 K": [0.071, 0.08, null, null], "900 K": [0.076, 0.085, null, null]}, "highest_power_factor_over_relaxation_time_1e10_W_per_m_K2_s": {"300 K": 0.96, "600 K": 2.6, "900 K": 5.0}, "doping_at_that_power_factor_per_cm3": {"300 K": 1e+18, "600 K": 5e+18, "900 K": 6e+19}, "seebeck_coefficient_at_that_power_factor_microvolt_per_K": {"300 K": -134, "600 K": -135, "900 K": -70}, "with_a_coefficient_of_at_least_100_microvolt_per_K": {"highest_power_factor_over_relaxation_time_1e10_W_per_m_K2_s": {"900 K": 4.8}, "doping_at_that_power_factor_per_cm3": {"900 K": 1e+19}, "seebeck_coefficient_at_that_power_factor_microvolt_per_K": {"900 K": -125}}, "gap_of_these_bands_eV": 0.72}, "structure": {"cell": {"a": 14.747, "b": 4.436, "c": 7.739, "beta": 99.67}, "sites": [["Hg", "2a", 0, 0, 0], ["Hg", "2a", 0.2449, 0, 0.7335], ["Zn", "2a", 0.4938, 0, 0.4837], ["Zn", "2a", 0.7486, 0, 0.2426], ["Te", "2a", 0.194, 0, 0.0683], ["Te", "2a", 0.4384, 0, 0.7892], ["Te", "2a", 0.6747, 0, 0.5302], ["Te", "2a", 0.9301, 0, 0.3169]], "relaxed_in": "r²SCAN+rVV10", "starting_structure": "a calculated one from the Alexandria database"}, "ground_state": {"method": "r²SCAN+rVV10", "program": "dft", "energy_above_hull_meV_per_atom": 8, "magnetic_order": "none"}, "notes_on_the_results": {"notes": ["The bands are r²SCAN's, corrected by a fit to HSE06's own levels at 37 k-points. Near the edges the fit misses a point that is left out of it by about 3 meV, on average.", "The bands have a gap of 0.72 eV, against a gap of 0.31 eV in r²SCAN with spin–orbit coupling. HSE06 was made self-consistent on a thin k-mesh, which can widen a narrow gap by about 0.05 eV.", "Within 0.3 eV of their bottom, the conduction bands have minima at Γ (one valley).", "The undoped values hang on the gap, and the coefficient above all on the assumption that electrons and holes have the same relaxation time. At 600 K they hold only for a perfect crystal, since a real one's defects can outnumber so few carriers. At 300 K the gap is too wide for the sums to give them.", "A null Seebeck coefficient at one doping is where the Fermi level would lie over 0.5 eV beyond the gap, which wasn't calculated.", "The highest power factor is sought among the dopings of 10¹⁷ to 10²¹ per cm³ that give the coefficient the carriers' own sign, and leave the Fermi level within 0.5 eV of the gap. At 900 K it is still rising at one of those limits. At 900 K its coefficient is under 100 μV/K in size, so the carriers' own conduction of heat would leave a poor thermoelectric."]}, "run_times": {"this_property": ["r²SCAN single point, 2 runs (8 atoms): 12 s (36 k-points) and 31 s (160 k-points) on 4 vCPUs (AMD EPYC).", "r²SCAN single point with band energies (8 atoms, 96 k-points, bands at 141 k-points): 16 s on 16 vCPUs (AMD EPYC).", "r²SCAN single point with band energies, 2 runs (8 atoms, 96 k-points): 24 s (bands at 5 k-points) and 25 s (bands at 11 k-points) on 4 vCPUs (AMD EPYC).", "r²SCAN+SOC single point with band energies, 8 runs (8 atoms, 80 k-points): from 24 s (bands at 7 k-points) to 60 s (bands at 83 k-points) on 16 vCPUs, summing to 5.2 min.", "Gaussian-process model of a hybrid's correction to the bands, 3 runs: 2 s each on 4 vCPUs (AMD EPYC), summing to 6 s.", "HSE06+SOC single point with band energies, 2 runs (8 atoms, 16 k-points, light settings): 3.6 min (bands at 18 k-points) and 6.1 min (bands at 12 k-points) on 16 vCPUs (Intel Xeon).", "BoltzTraP2, band interpolation and Boltzmann transport (8 atoms, 12 bands, 265 irreducible k-points): 21 s on 4 vCPUs (AMD EPYC).", "BoltzTraP2, band interpolation and search for valleys (8 atoms, 12 bands, 265 irreducible k-points): 15 s on 4 vCPUs (AMD EPYC).", "Together these used 4.2 vCPU-hours."]}}